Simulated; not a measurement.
{"formula": "LiCoO2", "space_group": "R-3m", "property": "relaxed structure and ground state", "method": {"name": "r²SCAN0", "program": "dft", "in_general": "The crystal is relaxed with density functional theory in a plane-wave PAW code, using r²SCAN0, a hybrid of r²SCAN with a quarter of exact exchange, with spin. DFT starts from a learned potential's guess (PET-MAD or PET-OMat) where that lies near the starting structure, and from the starting structure too where the guess goes far. A few collinear magnetic orders are tried wherever a moment survives, and the relaxation keeps the starting symmetry unless such an order lowers it. All this is at 0 K, for perfectly ordered crystals, without zero-point energy, spin–orbit coupling, a Hubbard U or long-range dispersion forces. Here r²SCAN relaxes each crystal first and searches its magnetic orders. r²SCAN0 then relaxes it again on a coarser k-mesh, and its energy is corrected to the usual mesh by the change that r²SCAN shows between the two. In HSE06, where we tested it, that leaves an error of about 2 meV per atom in an insulator, and up to 20 in a metal. Where both functionals give a crystal no moments and a gap of over 0.15 eV, and r²SCAN shows that the coarser mesh displaces its structure, that is corrected in the same way.", "caveats": ["The hcp Co that was compared keeps the crystal's symmetry. In our tests in HSE06, a state of its d orbitals with lower symmetry lay up to 0.11 eV per atom below that, though still above fcc Co.", "If this gap lies between the filled and the empty d levels of Co, a hybrid may overstate it, since in pyrite HSE06 sets such levels over 1 eV farther apart than GW does (Zhang and Jiang, 2021, Front. Chem. 9, 747972)."]}, "notes": ["The hcp Co that was compared keeps the crystal's symmetry. In our tests in HSE06, a state of its d orbitals with lower symmetry lay up to 0.11 eV per atom below that, though still above fcc Co."], "values": {"volume_Å3_per_atom": 7.78, "density_g_per_cm3": 5.22, "formation_energy_eV_per_atom": -1.882, "band_gap_eV": 5.76, "least_direct_gap_eV": 5.85, "magnetic_order": "none"}, "structure": {"cell": {"a": 2.781, "c": 13.934}, "sites": [["Li", "3a", 0, 0, 0], ["Co", "3b", 0, 0, 0.5], ["O", "6c", 0, 0, 0.2393]], "relaxed_in": "r²SCAN0", "starting_structure": "a measured one from the Crystallography Open Database", "before_relaxation": {"space_group": "R-3m", "cell": {"a": 2.815, "c": 14.052}, "sites": [["Li", "3a", 0, 0, 0], ["Co", "3b", 0, 0, 0.5], ["O", "6c", 0, 0, 0.2397]]}}, "measured": ["Measured at 298 K: a = 2.815 Å and c = 14.052 Å (Lin et al., Crystal Growth & Design, 2012; COD 4505482). The relaxed volume is 3.2% smaller. In the measured cell, the relaxed fractional coordinates put every atom within 0.01 Å of its measured place."], "notes_on_the_results": {"notes": ["Relaxed LiCoO₂: space group R-3m, 4 atoms in the primitive cell, 7.78 Å³ per atom, 5.22 g/cm³", "Neighbours: Li has 6 O at 2.07 Å [LiO₆ octahedron, angles 84 to 96°]. Co has 6 O at 1.90 Å [CoO₆ octahedron, angles 86 to 94°]. O has 3 Co at 1.90 Å and 3 Li at 2.07 Å. The shortest Li–Li distance is 2.78 Å, Co–Co 2.78 Å and Li–Co 2.82 Å.", "Formation energy: −1.882 eV per atom, from bcc Li (space group Im-3m), hcp Co (space group P6_3/mmc, antiferromagnetic in the lowest state that our search found in r²SCAN0, unlike the real metal) and O₂ molecules.", "Magnetism: no moments. No lower state with moments came from a search in r²SCAN, or from a start with high spins in r²SCAN0.", "r²SCAN had relaxed the crystal to 7.94 Å³ per atom.", "Band gap (r²SCAN0): 5.76 eV, indirect, from a point near k = (0.19, 0, 1.33) to a point near k = (0.27, 0, 1.14). At their nearest, the two edges' k-points lie 0.21 Å⁻¹ apart. The least direct gap is 5.85 eV, at a point near k = (0.24, 0, 1.15). If this gap lies between the filled and the empty d levels of Co, a hybrid may overstate it, since in pyrite HSE06 sets such levels over 1 eV farther apart than GW does (Zhang and Jiang, 2021, Front. Chem. 9, 747972). On this structure r²SCAN's gap is 1.97 eV, and its least direct gap is 2.01 eV. Here k is in the reciprocal axes of the conventional cell."]}, "run_times": {"this_calculation": ["r²SCAN single point, 12 runs: from 1 s (4 atoms, 196 k-points, light settings) to 16 s (4 atoms, 1,323 k-points, spin-polarised) on 4 vCPUs (Intel Xeon), summing to 68 s.", "r²SCAN single point (4 atoms, 6,912 k-points, spin-polarised): 11 s on 16 vCPUs (Intel Xeon).", "r²SCAN relaxation (4 atoms, 256 k-points, 5 steps): 4 s on 4 vCPUs (Intel Xeon).", "r²SCAN0 single point, 3 runs (4 atoms, 196 k-points): from 7 s to 66 s (spin-polarised) on 16 vCPUs (Intel Xeon), summing to 88 s.", "r²SCAN0 single point, with its SCF unconverged (4 atoms, 196 k-points, spin-polarised): 14 s on 16 vCPUs (Intel Xeon).", "PBEsol+U single point, 6 runs (4 atoms, 108 k-points, spin-polarised): 2 to 9 s each on 4 vCPUs (Intel Xeon), summing to 28 s.", "PBEsol+U search for the lowest filling of the orbitals (4 atoms, 108 k-points, spin-polarised, light settings): 8 s on 4 vCPUs (Intel Xeon).", "r²SCAN0 relaxation, 2 runs (4 atoms, 196 k-points): 20 s (5 steps) and 2.4 min (spin-polarised, 6 steps) on 16 vCPUs (Intel Xeon).", "r²SCAN single point with band energies, 2 runs (4 atoms, 256 k-points): 1 s (bands at 25 k-points) and 2 s (bands at 182 k-points) on 4 vCPUs (Intel Xeon).", "r²SCAN0 single point with band energies (4 atoms, 256 k-points, bands at 4 k-points): 22 s on 16 vCPUs (Intel Xeon).", "Together these used 86 vCPU-minutes."]}}